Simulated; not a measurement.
{"formula": "C6H12O6", "space_group": "P2_1", "property": "relaxed structure and formation energy", "method": {"name": "r²SCAN+rVV10", "program": "dft", "known_error": "On molecular and organic crystals with hydrogen in our tests, none with a Hubbard U, it put 14 formation energies 0.1 eV per atom below their measured enthalpies, and made volumes 5% too small, on average. Its competing phases and elements may have used any of our builds. Put on one zero, their energies agreed within 0.13 meV per atom in nine of ten, but about one magnetic run in fifty ended in another state."}, "notes": ["The hull is built from a list of measured and predicted phases of these elements, in the same method. Most of those were relaxed by a learned potential and then loosely by DFT, which in a few left the potential's cell as it was.", "The formation energy leaves out zero-point energy, which matters with so much hydrogen.", "The cohesive energy is relative to free atoms, and not to free molecules.", "An organic compound can lie far above the hull and still keep, since its bonds change only over high barriers.", "The groups are judged by their atoms' distances, and leave out bonds to metals.", "A label such as C1 counts that element's sites, in the structure's order.", "The formation energy is relative to graphite, H₂ molecules and O₂ molecules.", "In a crystal of molecules, the gap in r²SCAN+rVV10 was typically 35 to 45% narrower than by G₀W₀ in our tests."], "structure": {"cell": {"a": 6.148, "b": 8.94, "c": 6.737, "beta": 107.36}, "sites": [["C", "2a", 0.0468, 0, 0.2946], ["C", "2a", 0.063, 0.024, 0.0751], ["C", "2a", 0.1042, 0.8392, 0.3646], ["C", "2a", 0.3031, 0.9832, 0.071], ["C", "2a", 0.3358, 0.7882, 0.3506], ["C", "2a", 0.362, 0.8231, 0.1374], ["H", "2a", 0.0232, 0.2671, 0.7396], ["H", "2a", 0.0373, 0.1432, 0.0379], ["H", "2a", 0.1129, 0.1922, 0.4354], ["H", "2a", 0.1273, 0.523, 0.7027], ["H", "2a", 0.1617, 0.8939, 0.6631], ["H", "2a", 0.1869, 0.499, 0.1858], ["H", "2a", 0.2481, 0.7497, 0.0214], ["H", "2a", 0.3537, 0.1046, 0.8468], ["H", "2a", 0.368, 0.3484, 0.9628], ["H", "2a", 0.4235, 0.0579, 0.1801], ["H", "2a", 0.4733, 0.8446, 0.4698], ["H", "2a", 0.4873, 0.1067, 0.5481], ["O", "2a", 0.0823, 0.8156, 0.5652], ["O", "2a", 0.1083, 0.4363, 0.0667], ["O", "2a", 0.199, 0.0984, 0.436], ["O", "2a", 0.3302, 0.9979, 0.8699], ["O", "2a", 0.3511, 0.6308, 0.387], ["O", "2a", 0.4078, 0.2916, 0.8547]], "relaxed_in": "r²SCAN+rVV10", "before_relaxation": {"source": "a measured one from the Crystallography Open Database", "space_group": "P2_1", "cell": {"a": 6.219, "b": 9.123, "c": 6.866, "beta": 106.6}, "sites": [["C", "2a", 0.0448, 0, 0.2914], ["C", "2a", 0.0652, 0.0227, 0.0769], ["C", "2a", 0.0994, 0.8404, 0.3595], ["C", "2a", 0.3014, 0.9803, 0.0722], ["C", "2a", 0.3317, 0.7904, 0.3473], ["C", "2a", 0.3561, 0.8216, 0.1366], ["H", "2a", 0.0256, 0.2705, 0.7444], ["H", "2a", 0.043, 0.1402, 0.0401], ["H", "2a", 0.1117, 0.1879, 0.4352], ["H", "2a", 0.1274, 0.5237, 0.705], ["H", "2a", 0.1533, 0.8916, 0.6543], ["H", "2a", 0.183, 0.5012, 0.1777], ["H", "2a", 0.239, 0.751, 0.025], ["H", "2a", 0.3589, 0.0962, 0.8515], ["H", "2a", 0.3783, 0.3464, 0.9672], ["H", "2a", 0.4216, 0.0528, 0.1781], ["H", "2a", 0.4655, 0.8478, 0.4623], ["H", "2a", 0.4917, 0.1124, 0.5492], ["O", "2a", 0.0719, 0.8168, 0.5553], ["O", "2a", 0.1082, 0.438, 0.061], ["O", "2a", 0.1984, 0.0963, 0.4292], ["O", "2a", 0.3281, 0.9915, 0.8735], ["O", "2a", 0.3481, 0.6353, 0.3847], ["O", "2a", 0.4187, 0.2886, 0.8615]]}}, "values": {"formation_energy_eV_per_atom": -0.609, "energy_above_hull_meV_per_atom": 192, "cohesive_energy_eV_per_atom": 4.42, "band_gap_eV": 6.0, "gap_is_direct": false, "least_direct_gap_eV": 6.14, "density_g_per_cm3": 1.69, "volume_Å3_per_atom": 7.36, "magnetic_order": "none", "covalent_groups_of_non_metals_per_formula_unit": {"C6H12O6": 1}, "dimensions_of_bonding": 0, "is_polar": true, "nearest_neighbours_Å": {"H–O": 0.98, "C–H": 1.09}, "neighbours": {"C1, C2, C3, C4, C5 and C6": "1 H at 1.09 to 1.10 Å, 1 O at 1.41 to 1.43 Å and 2 C at 1.51 to 1.53 Å", "H1, H2, H4, H7, H10 and H11": "1 C at 1.09 to 1.10 Å", "H3, H5, H8 and H12": "1 O at 0.98 to 0.99 Å, facing 1 O at 1.63 to 1.74 Å (O–H···O 165 to 170°)", "H6": "1 O at 0.98 Å, facing 1 O at 1.85 Å (O–H···O 172°)", "H9": "1 O at 0.98 Å, facing 1 O at 2.08 Å (O–H···O 147°)", "O1, O2, O3, O4, O5 and O6": "1 H at 0.98 to 0.99 Å and 1 C at 1.41 to 1.43 Å"}, "lowest_mixture_of_other_formulas": [{"formula": "H2O", "space_group": "R-3", "share_of_atoms": 0.75, "formation_energy_eV_per_atom": -1.067, "structure_is_from": "the Materials Project"}, {"formula": "C", "share_of_atoms": 0.25}], "energy_above_that_mixture_meV_per_atom": 192}, "measured": ["Measured at an unlisted temperature: a = 6.219 Å, b = 9.123 Å, c = 6.866 Å and β = 106.60° (IUCrJ, 2013; COD 1543055). The relaxed volume is 5.3% smaller. In the measured cell, the relaxed fractional coordinates put every atom within 0.09 Å of its measured place.", "Measured: volume 7.78 Å³/atom (293 K, diffraction)."], "notes_on_the_results": {"notes": ["DFT reaches this structure both by itself and after a learned potential has taken the relaxation's first steps. No distortion of lower symmetry was looked for, except any that an order of spins or orbitals brings, so the crystal may be unstable against one.", "Its volume ends 5% smaller than in the measured structure from which it began. The calculation leaves out thermal and zero-point expansion.", "The strongest bonds, judged by their lengths, form separate C₆H₁₂O₆ groups, and the shortest contact between those is H–O at 1.63 Å. Between atoms other than H it is O–O at 2.60 Å.", "Another structure of this formula, a measured one (COD 5000199) in space group P2_12_12_1, made of separate C₃H₆O₃ molecules, lies 42 meV per atom below the crystal. That structure has a formation energy of −0.651 eV per atom and 8.6 Å³ per atom, and is listed with 48 atoms in its primitive cell. On its own mesh of k-points, that structure's gap is 5.5 eV in r²SCAN+rVV10.", "The relaxed crystal is itself among the listed phases, and the Materials Project or the COD lists a sample in its space group.", "No moments survive from a start with parallel spins.", "The band gap is indirect, from the zone-boundary point k = (0.5, 0, −0.5) to a point near k = (0, 0.33, 0.5). The least direct gap lies at a point near k = (0, 0.33, 0.5). Here k is in the reciprocal axes of the conventional cell."]}, "run_times": {"relaxation_and_ground_state": ["The learned potential PET-MAD, first guess at the structure, which DFT may not use (48 atoms): 20 s on 4 vCPUs (AMD EPYC).", "r²SCAN+rVV10 single point, 2 runs (48 atoms, spin-polarised): 13 s (24 k-points) and 18 s (36 k-points) on 16 vCPUs (Intel Xeon).", "r²SCAN+rVV10 relaxation, 4 runs (48 atoms): from 7 s (20 k-points, 7 steps) to 30 s (120 k-points, 2 steps) on 16 vCPUs, summing to 84 s.", "r²SCAN+rVV10 single point with band energies, 2 runs (48 atoms, 36 k-points): 22 s (bands at 43 k-points) and 38 s (bands at 88 k-points) on 16 vCPUs (Intel Xeon).", "Together these used 48 vCPU-minutes."]}}